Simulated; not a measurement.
{"formula": "LiGdCu2F8", "space_group": "I222", "property": "relaxed structure and formation energy", "method": {"name": "r²SCAN", "program": "dft", "known_error": "On oxides and halides in our tests, it missed measured formation enthalpies by 0.07 eV per atom and volumes by 1% on average. Its competing phases and elements may have used any of our builds. Put on one zero, their energies agreed within 0.13 meV per atom in nine of ten, but about one magnetic run in fifty ended in another state."}, "notes": ["A learned potential took the relaxation's first steps, and DFT finished it. No distortion of lower symmetry was looked for, except any that an order of spins or orbitals brings, so the crystal may be unstable against one.", "The hull is built from a list of measured and predicted phases of these elements, in the same method. Most of those were relaxed by a learned potential and then loosely by DFT, which in a few left the potential's cell as it was.", "In our tests the cohesive energies of 22 transition metals missed by 0.4 eV per atom on average, and a compound carries its elements' errors in proportion.", "A label such as F1 counts that element's sites, in the structure's order.", "The formation energy is relative to bcc Li, ferromagnetic hcp Gd, fcc Cu and F₂ molecules.", "Our list of phases has no other structure of this formula, so none was compared.", "r²SCAN can choose the wrong magnetic order, or give one to a crystal that really has none."], "caution": "Some of these results are doubtful; see the notes after them.", "structure": {"cell": {"a": 4.933, "b": 5.498, "c": 10.481}, "sites": [["Li", "2a", 0, 0, 0], ["Gd", "2c", 0, 0, 0.5], ["Cu", "4j", 0, 0.5, 0.2808], ["F", "8k", 0.2132, 0.3341, 0.5933], ["F", "8k", 0.2209, 0.3494, 0.8448]], "relaxed_in": "r²SCAN", "before_relaxation": {"source": "a calculated one, made by putting other elements into a structure from the Materials Project or the Crystallography Open Database and relaxing it with the learned potential PET-OMat", "space_group": "I422", "cell": {"a": 5.389, "c": 10.345}, "sites": [["Li", "2a", 0, 0, 0], ["Gd", "2b", 0, 0, 0.5], ["Cu", "4d", 0, 0.5, 0.25], ["F", "16k", 0.1784, 0.3181, 0.6206]]}}, "values": {"formation_energy_eV_per_atom": -2.896, "energy_above_hull_meV_per_atom": 19, "cohesive_energy_eV_per_atom": 4.6, "band_gap_eV": 1.82, "gap_is_direct": false, "least_direct_gap_eV": 1.93, "density_g_per_cm3": 5.18, "volume_Å3_per_atom": 11.85, "magnetic_order": "ferrimagnetic", "kind_of_order_is_decided_in_this_method": true, "net_moment_μB_per_formula_unit": 5.0, "dimensions_of_bonding": 3, "is_polar": false, "nearest_neighbours_Å": {"Cu–F": 1.9, "Li–F": 1.95, "Gd–F": 2.29}, "neighbours": {"Li": "8 F (4 at 1.95 and 4 at 2.74 Å)", "Gd": "8 F (4 at 2.29 and 4 at 2.33 Å) [GdF₈ triangular dodecahedron]", "Cu": "6 F (2 at 1.90, 2 at 1.92 and 2 at 2.46 Å)", "F1": "1 Cu at 1.92 Å, 1 Li at 1.95 Å and 1 Gd at 2.33 Å", "F2": "2 Cu at 1.90 and 2.46 Å, 1 Gd at 2.29 Å and 1 Li at 2.74 Å"}, "shortest_distances_of_other_pairs_Å": {"Li–Cu": 3.37, "Gd–Cu": 3.58, "Li–Gd": 3.69, "Cu–Cu": 3.75}, "lowest_mixture_of_other_formulas": [{"formula": "CuF2", "space_group": "P2_1/c", "share_of_atoms": 0.5, "formation_energy_eV_per_atom": -1.833, "structure_is_from": "the Materials Project"}, {"formula": "GdF3", "space_group": "Pnma", "share_of_atoms": 0.333, "formation_energy_eV_per_atom": -4.412, "structure_is_by_analogy": true}, {"formula": "LiF", "space_group": "Fm-3m", "share_of_atoms": 0.167, "formation_energy_eV_per_atom": -3.171, "structure_is_from": "the Materials Project"}], "energy_above_that_mixture_meV_per_atom": 19}, "notes_on_the_results": {"notes": ["The crystal's relaxation began in space group I422 with 12 atoms in the primitive cell, and didn't keep that symmetry.", "Through its 8 F, Li shares edges with 4 Gd and 4 Cu, and corners with 4 Cu. Through its 8 F, Gd shares edges with 4 Li and 4 Cu, and corners with 4 Cu. Through its 6 F, Cu shares edges with 2 Li and 2 Gd, and corners with 2 Li, 2 Gd and 4 Cu (Cu–F–Cu 118°).", "The band gap is indirect, from the zone-boundary point k = (0, 0, 1) to the zone-boundary point k = (0.5, 0.5, 0). Both edges of the gap belong to the majority spin. The least direct gap within one spin lies at Γ. Here k is in the reciprocal axes of the conventional cell.", "Without a U, the gap in r²SCAN of a compound with moments on an open d shell can be several times too narrow."]}, "run_times": {"relaxation_and_ground_state": ["r²SCAN single point, 9 runs (spin-polarised): from 7 s (12 atoms, 75 k-points, light settings) to 31 s (24 atoms, 36 k-points, light settings) on 4 vCPUs, summing to 1.9 min.", "r²SCAN single point, 11 runs (spin-polarised): from 14 s (24 atoms, 54 k-points, light settings) to 32 s (24 atoms, 128 k-points) on 16 vCPUs, summing to 3.6 min.", "r²SCAN relaxation (12 atoms, 75 k-points, spin-polarised, 6 steps): 34 s on 4 vCPUs (Intel Xeon).", "r²SCAN relaxation, 4 runs (spin-polarised): from 7 s (12 atoms, 245 k-points, 2 steps) to 85 s (24 atoms, 128 k-points, 9 steps) on 16 vCPUs (Intel Xeon), summing to 2.3 min.", "r²SCAN single point with band energies, 2 runs (12 atoms, 256 k-points, spin-polarised): 24 s (bands at 32 k-points) and 27 s (bands at 112 k-points) on 16 vCPUs (Intel Xeon).", "Together these used 2.0 vCPU-hours."]}}